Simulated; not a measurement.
{"formula": "La2Ag2O2TeSe", "space_group": "P4mm", "property": "point defect", "of": {"defect": "interstitial H"}, "method": {"name": "r²SCAN supercell at one k-point, searched from several starting structures in PBEsol, corrected for its size, and set against HSE06's band edges", "program": "VASP 6.6.1, with our DFT code for the band edges and the permittivity, and pydefect 0.10.1 for the correction", "known_error": "Hydrogen's levels were 0.07 eV from measured ones on average in eight semiconductors; formation energies were 0.5 eV off for Schottky and Frenkel pairs, nearly all in halides, and a like calculation of neutral oxygen vacancies was 0.8 eV off."}, "notes": ["Charges from +1 to −1 were calculated, in a supercell of 64 atoms whose images lie 11.8 Å apart. There, at one mean-value k-point, away from Γ, VASP relaxed twelve defect structures with PBEsol, and then, with r²SCAN, the best at each charge that the defect held. A relaxation stops, often at its first step in the second functional, once it is predicted to gain under 4 meV more in the first or 8 meV in the second, and that gain is counted. One that runs out of steps may have up to 50 meV left. The size correction (after Kumagai and Oba) uses a static permittivity of 17 to 23 by axis.", "H₂ is taken as no richer than at 1000 K and 1 bar, and all else is at 0 K. Steam and hydrogen's other gaseous compounds are counted only as solids at 0 K, so in a crystal that hydrogen reduces easily the true formation energy is higher.", "Only its likeliest places were calculated, so a lower one may have been missed. Only the nearest neighbours are listed, so longer bonds may be left out.", "The remaining notes are on the crystal's structure and ground state.", "r²SCAN puts Cu's and Ag's filled d levels too high, so such a compound's gap is typically 0.6 to 1.1 eV too narrow, and can close.", "With spin–orbit coupling a gap in r²SCAN is usually too narrow, so it needn't be nearer the real one than the gap without."], "caution": "Some of these results are doubtful; see the notes after them.", "structure": {"cell": {"a": 4.183, "c": 9.701}, "sites": [["Ag", "2c", 0.5, 0, 0], ["La", "1a", 0, 0, 0.3555], ["La", "1b", 0.5, 0.5, 0.5995], ["O", "2c", 0.5, 0, 0.4788], ["Te", "1a", 0, 0, 0.7943], ["Se", "1b", 0.5, 0.5, 0.1888]], "relaxed_in": "r²SCAN", "starting_structure": "a calculated one from the Open Quantum Materials Database"}, "values": {"host_band_gap_eV": 2.05, "stable_charges": [1, -1], "further_charges_may_be_stable": true, "transition_levels": [{"charges": "+1/-1", "above_valence_band_eV": 1.07, "below_conduction_band_eV": 0.97}], "formation_energy_with_fermi_level_at_valence_band_top_eV": {"+1": 0.8, "-1": 2.95}, "formation_energy_with_fermi_level_in_mid_gap_eV": 1.82, "growth_for_these_energies": {"favours_the_defect": "most", "chemical_potentials_from_elements_at_0_K_eV": {"H": -0.71}, "in_equilibrium_with": ["H₂ gas at 1000 K and 1 bar"]}}, "ground_state": {"method": "r²SCAN", "program": "our DFT code", "energy_above_hull_meV_per_atom": 3, "magnetic_order": "none"}, "notes_on_the_results": {"notes": ["Aligned by the mean electrostatic potential, HSE06's valence-band top lies 0.32 eV below r²SCAN's, and its conduction-band bottom 0.10 eV above r²SCAN's, whose gap is 1.62 eV with the supercell's settings. These values leave out spin–orbit coupling, which narrows the ground state's gap by 0.19 eV. Unless it is said below, a deep level stays put while those edges move, so its depth changes by that edge's shift.", "The level (+1/−1) is where those two charges cross, but the charge 0 may be stable between them, since the search for a trapped electron found only one that has at most a quarter of its orbital on any one atom, and whose depth this method can't give. The charge of −1 may not be stable at all, since the state at a charge of 0 may lie lower.", "At a charge of +1, it has 1 O at 0.99 Å. At a charge of −1, it has 4 Ag at 2.20 to 2.36 Å and 1 La at 2.34 Å.", "These further numbers aren't settled. A state at a charge of 0 isn't counted, since a carrier might trap itself more deeply. If it is counted, then by r²SCAN's own states, at +1, 0 and −1, the metastable (+1/0) lies 0.55 eV below the conduction-band bottom. At a charge of 0 the search for a trapped electron found one that is bound by 0.06 eV, but only 17% of it lies on its leading atom. The distortion that traps the electron costs 0.48 eV, so that its light would peak at 1.51 eV."]}, "run_times": {"this_property": ["Our DFT code, r²SCAN single point (8 atoms, 64 k-points): 11 s on 4 vCPUs (AMD EPYC).", "Our DFT code, HSE06 single point with band energies (8 atoms, 64 k-points, bands at 1 k-point): 46 s on 16 vCPUs (AMD EPYC).", "Our DFT code, r²SCAN single point with band energies (8 atoms, 147 k-points, bands at 4 k-points): 12 s on 4 vCPUs (AMD EPYC).", "Our DFT code, r²SCAN DFPT Γ-point phonons, permittivity and Born charges with their ground state (8 atoms, 100 k-points, further k-points of its own for the field's response): 39 s on 16 vCPUs (AMD EPYC).", "pydefect, finite-size charge corrections, 19 runs: 2 to 3 s each on 4 vCPUs, summing to 42 s.", "Its runs, timed or not, include those on the perfect crystal, and any on an element, but not those behind its hull of competing phases."]}}